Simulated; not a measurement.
{"property": "how strain changes a hop's barrier", "host": "hcp Ru", "formula": "Ru", "defect": "Ni on a site of Ru paired with a vacancy of Ru", "symbol": "Ni_Ru–v_Ru", "method": "Plane-wave PAW DFT, in a supercell of 96 sites with 4×4×4 k-points, Methfessel–Paxton smearing of 0.2 eV and the defect's own symmetry, at 0 K and without vibrations, dispersion or spin–orbit coupling. The starts are the lowest form and the highest saddle of the lowest path for long-range travel that a search with elastic bands had found in r²SCAN, without strain and with an older build. That path keeps the vacancy within 3.8 Å of the guest. PBEsol relaxed the atoms to 0.005 eV/Å without strain, and to 0.01 at each strain of the series. The saddle, to twice those forces, came from a minimum-mode search on 2×2×2 k-points that tested its curvature and order once but not its ends, and was mostly followed by relaxations across that mode and our own Newton steps along it. r²SCAN and RPBE each moved the atoms again, without strain. Each method has its own lattice and elastic constants, and its cutoff's middle is 390 eV in PBEsol, 570 eV in r²SCAN and 390 eV in RPBE. Each relaxed cell was searched for lower electronic states of that symmetry. A strained one starts from the unstrained structure and magnetic order, so another form may come lower under strain. Dipoles come from the stress less the perfect supercell's, averaged over the defect's own symmetry.", "known_error": "This kind missed its check against measurements. The main methods missed five measured migration volumes, all small and four of them in metals, by 93% of their mean size on average, and one in its sign. PBEsol came within 15% on average of ten activation volumes of diffusion in Cu, Ag, Au and Al, but those are mostly the vacancy's formation. Five interstitials' anisotropies at rest in bcc metals came within 4% on average, though four were measured only as one range. No compound or saddle's anisotropy was checked. The k-mesh suits the barrier and the migration volume, in which its error mostly cancels, but is coarse for each state's own relaxation volume and dipole. ", "definitions": "Strain and stress are positive in tension. The conventional cell's a lies along x and its b in the plane of x and y, and tensors are listed as xx, yy, zz, yz, xz and xy. The elastic dipole is minus the formation energy's slope in the strain, with the atoms' chemical potentials fixed. The relaxation volume is that energy's slope in the pressure, where 1 Å³ is 6.24 meV/GPa. It's the crystal's change of volume at a fixed number of sites. An atom's listed neighbours are only its nearest, and may leave out bonds that are over about a tenth longer. So these volumes and the series leave out the new site that a vacancy's atom may take elsewhere, which its formation volume and enthalpy would include. The barrier is the saddle's energy over the lowest form's, which needn't lie beside it, and leaves out the defect's formation. The migration dipole is the saddle's less the mean over the lowest form's orientations, and a positive migration volume means that pressure raises the barrier. Under biaxial strain the crystal is a film on the named plane with a free face, and under uniaxial stress a bar along the named direction with free sides, both by linear elasticity. Slopes are for the printed orientation under each equivalent plane or direction. The series takes at each sign the one that lowers the energy most, as if the defect could turn, and does so for the form and the saddle separately, so it gives the easiest copy of this hop, which needn't be enough for long-range travel. The barrier's slopes hold only while a strain splits the lowest form's orientations by less than kT.", "notes": ["In this host the slopes under biaxial strain or uniaxial stress may depend on the k-mesh. In three of eight repeats on a finer k-mesh in non-cubic metals, a single defect's slope under biaxial strain or uniaxial stress moved by 12 to 17%, while its volume held.", "Another form lay within 0.15 eV of the lowest, and could fall below it under strain."], "host_crystal": {"space_group": "P6_3/mmc", "a_b_c_Å": {"PBEsol": [2.691, 2.691, 4.247], "r²SCAN": [2.704, 2.704, 4.262], "RPBE": [2.734, 2.734, 4.312]}, "volume_per_atom_Å3": {"PBEsol": 13.32, "r²SCAN": 13.49, "RPBE": 13.96}, "bulk_modulus_GPa": {"PBEsol": 347, "r²SCAN": 338, "RPBE": 296}, "elastic_constants_in_PBEsol_GPa": {"C11": 630, "C12": 203, "C13": 189, "C33": 711, "C44": 209, "C66": 214}}, "lowest_form": {"structure_in_PBEsol": {"point_group_within_0.04_Å": "m", "in_words": "One Ni has 11 Ru at 2.61 to 2.70 Å, and lies on a site of Ru, which in the perfect crystal has 12 neighbours at a mean 2.66 Å. A site of Ru, which in the perfect crystal has 12 neighbours at a mean 2.66 Å, is empty, with 11 Ru at 2.60 to 2.70 Å and 1 Ni at 2.70 Å from its middle.", "nearest_atoms_Å": ["Ni 0.68 -1.17 0.00", "Ru 0.63 0.39 2.10", "Ru 0.63 0.39 -2.10", "Ru -0.68 2.69 2.11", "Ru -0.68 2.69 -2.11", "Ru -1.99 0.41 2.11", "Ru -1.99 0.41 -2.11", "Ru 2.00 -1.94 2.12", "Ru 2.00 -1.94 -2.12", "Ru -0.66 -1.92 2.11", "Ru -0.66 -1.92 -2.11", "Ru 1.99 1.16 0.00", "Ru -2.00 -1.15 0.00", "Ru 3.35 -1.17 0.00", "Ru -0.66 -3.48 0.00", "Ru 0.66 3.50 0.00", "Ru -3.36 1.17 0.00", "Ru -2.03 3.51 0.00", "Ru 2.02 -3.51 0.00"]}, "Bader_charges_and_volumes_in_PBEsol": "Ni -0.01 e and 11.4 Å³", "elastic_dipole_eV": {"PBEsol": [-14.0, -12.3, -14.6, 0.0, 0.0, -1.8], "r²SCAN": [-13.7, -11.9, -14.7, 0.0, 0.0, -1.8], "RPBE": [-11.6, -10.1, -11.9, 0.0, 0.0, -1.5]}, "relaxation_volume_Å3": {"PBEsol": -6.3, "r²SCAN": -6.3, "RPBE": -6.0}}, "saddle": {"structure_in_PBEsol": {"point_group_within_0.04_Å": "1", "in_words": "One Ni has 10 Ru at 2.42 to 2.71 Å, and lies 0.20 Å from a site of Ru, which in the perfect crystal has 12 neighbours at a mean 2.66 Å. One Ru lies between the sites, with 3 Ru at 2.41 to 2.47 Å and 1 Ni at 2.42 Å. A site of Ru, which in the perfect crystal has 12 neighbours at a mean 2.66 Å, is empty, with 10 Ru at 2.60 to 2.79 Å and 1 Ni at 2.81 Å from its middle. A site of Ru, which in the perfect crystal has 12 neighbours at a mean 2.66 Å, is empty, with 10 Ru at 2.58 to 2.78 Å and 1 Ni at 2.87 Å from its middle.", "nearest_atoms_Å": ["Ni -1.63 0.30 -0.86", "Ru 0.49 -0.08 0.27", "Ru -0.15 -2.13 -0.82", "Ru 1.28 1.92 1.43", "Ru 2.64 -0.51 1.39", "Ru -2.82 -0.51 -2.91", "Ru -1.45 1.81 -2.90", "Ru -4.18 0.27 -0.78", "Ru -0.10 -0.47 -2.84", "Ru -2.80 2.60 -0.77", "Ru -0.10 -2.02 3.47", "Ru 1.22 0.26 3.45", "Ru 2.56 -0.49 -2.88", "Ru 1.24 1.79 -2.88", "Ru -2.76 -0.49 1.34", "Ru -1.42 0.26 3.48", "Ru -1.41 1.76 1.33", "Ru -0.10 2.54 -0.75", "Ru -2.81 -2.05 -0.76", "Ru 1.24 -2.81 1.35"]}, "change_in_the_cell's_moment_μB": {"PBEsol": 0.0, "r²SCAN": 1.2, "RPBE": 0.0}, "guest's_moment_μB": {"PBEsol": 0.0, "r²SCAN": 0.2, "RPBE": 0.0}, "Bader_charges_and_volumes_in_PBEsol": "Ni -0.04 e and 10.6 Å³; Ru +0.07 e and 16.5 Å³", "elastic_dipole_eV": {"PBEsol": [-7.9, -11.5, -10.5, 2.5, 5.2, 3.3], "r²SCAN": [-7.3, -11.0, -8.8, 2.5, 5.0, 3.3], "RPBE": [-6.0, -9.3, -7.8, 2.2, 4.6, 3.0]}, "relaxation_volume_Å3": {"PBEsol": -4.6, "r²SCAN": -4.3, "RPBE": -4.2}}, "hop": {"largest_moves_between_its_ends": "Ru by (-1.3, -0.7, 2.1) Å", "barrier_eV": {"PBEsol": 2.12, "r²SCAN": 2.04, "RPBE": 1.92}, "migration_dipole_eV": {"PBEsol": [5.2, 1.7, 4.1, 2.5, 5.2, 3.3], "r²SCAN": [5.5, 1.8, 5.9, 2.5, 5.0, 3.3], "RPBE": [4.8, 1.5, 4.1, 2.2, 4.6, 3.0]}, "migration_volume_Å3": {"PBEsol": 1.7, "r²SCAN": 2.1, "RPBE": 1.9}, "slopes_of_the_barrier": {"meV_per_%_of_biaxial_strain": {"(0 0 1)": {"PBEsol": -47, "r²SCAN": -42, "RPBE": -42}}, "meV_per_%_of_strain_under_uniaxial_stress": {"[1 0 0]": {"PBEsol": -40, "r²SCAN": -39, "RPBE": -37}, "[1 1 0]": {"PBEsol": -43, "r²SCAN": -41, "RPBE": -38}, "[0 1 0]": {"PBEsol": 31, "r²SCAN": 33, "RPBE": 27}}}, "classical_rates_with_an_assumed_prefactor_of_1e13_per_s": {"at_400_°C": {"log10_of_hops_per_s": {"PBEsol": -2.8, "r²SCAN": -2.3, "RPBE": -1.4}, "factor_at_1_GPa_of_pressure": {"PBEsol": 0.84, "r²SCAN": 0.8, "RPBE": 0.82}, "range_of_the_methods_in_decades": 1.5}}}, "agreement_of_the_methods": "Each of the defect's volumes and slopes has 3 methods. Of the 7 that aren't close to zero, they agree on every sign, and their range is a median 10% of the largest size.", "series_in_PBEsol": {"hydrostatic_pressure": {"volume_change_%": [-1.5, 0.0, 1.5], "pressure_GPa": [5.41, 0.0, -5.01], "lowest_form": {"mean_distance_from_Ni_to_its_11_nearest_Ru_Å": [2.627, 2.643, 2.658], "mean_distance_from_an_empty_site_of_Ru_to_its_neighbours_Å": [2.623, 2.641, 2.66]}, "saddle": {"mean_distance_from_Ni_to_its_10_nearest_Ru_Å": [2.566, 2.581, 2.596], "mean_distance_from_an_empty_site_of_Ru_to_its_neighbours_less_any_that_has_left_its_site_Å": [2.668, 2.684, 2.702]}, "barrier_eV": [2.171, 2.116, 2.062]}, "biaxial_strain_on_(0 0 1)": {"strain_%": [-2.0, -1.0, 0.0, 1.0, 2.0], "stress_GPa": [-16.55, -7.79, 0.0, 6.87, 12.88], "volume_change_per_unit_strain": 1.47, "lowest_form": {"mean_distance_from_Ni_to_its_11_nearest_Ru_Å": [2.618, 2.63, 2.643, 2.656, 2.668], "mean_distance_from_an_empty_site_of_Ru_to_its_neighbours_Å": [2.611, 2.626, 2.641, 2.657, 2.673]}, "saddle": {"mean_distance_from_Ni_to_its_10_nearest_Ru_Å": [2.558, 2.569, 2.581, 2.594, 2.606], "mean_distance_from_an_empty_site_of_Ru_to_its_neighbours_less_any_that_has_left_its_site_Å": [2.654, 2.669, 2.684, 2.7, 2.718]}, "barrier_eV": [2.156, 2.151, 2.116, 2.061, 1.994]}, "uniaxial_stress_along_[1 0 0]_unless_another_is_named": {"strain_%": [-1.0, 0.0, 1.0], "stress_GPa": [-5.65, 0.0, 5.15], "volume_change_per_unit_strain": 0.54, "lowest_form": {"direction": ["[1 1 0]", null, "[0 1 0]"], "mean_distance_from_Ni_to_its_11_nearest_Ru_Å": [2.637, 2.643, 2.645], "mean_distance_from_an_empty_site_of_Ru_to_its_neighbours_Å": [2.636, 2.641, 2.647]}, "saddle": {"direction": ["[0 1 0]", null, "[1 1 0]"], "mean_distance_from_Ni_to_its_10_nearest_Ru_Å": [2.581, 2.581, 2.589], "mean_distance_from_an_empty_site_of_Ru_to_its_neighbours_less_any_that_has_left_its_site_Å": [2.678, 2.684, 2.689]}, "barrier_eV": [2.094, 2.116, 2.092]}}, "run_times": ["PBEsol relaxation and search for lower states of the perfect supercell, in the DFT code (96 atoms): 56 s on 32 vCPUs (AMD EPYC).", "PBEsol relaxation and search for lower states, in the DFT code (95 atoms): 435 s on 32 vCPUs (Intel Xeon).", "PBEsol relaxations and searches for lower states under strain of the perfect supercell, in the DFT code, 4 runs (96 atoms): 111 to 219 s each on 32 vCPUs (AMD EPYC).", "PBEsol relaxations and searches for lower states under strain, in the DFT code, 3 runs (95 atoms): 1,044 to 2,206 s each on 32 vCPUs (AMD EPYC).", "PBEsol saddle search, in the DFT code (95 atoms): 519 s on 32 vCPUs (AMD EPYC).", "PBEsol saddle search and search for lower states, in the DFT code (95 atoms): 709 s on 32 vCPUs (AMD EPYC).", "PBEsol saddle searches and searches for lower states under strain, in the DFT code, 3 runs (95 atoms): 1,128 to 2,461 s each on 32 vCPUs (AMD EPYC).", "r²SCAN relaxation and search for lower states of the perfect supercell, in the DFT code (96 atoms): 124 s on 32 vCPUs (AMD EPYC).", "r²SCAN relaxation and search for lower states, in the DFT code (95 atoms): 1,361 s on 32 vCPUs (AMD EPYC).", "r²SCAN saddle search and search for lower states, in the DFT code, in which at least one calculation stopped for want of memory (95 atoms): 2,969 s on 32 vCPUs (AMD EPYC).", "r²SCAN saddle search and search for lower states, in the DFT code (95 atoms): 3,484 s on 32 vCPUs (Intel Xeon).", "RPBE relaxation and search for lower states of the perfect supercell, in the DFT code (96 atoms): 60 s on 32 vCPUs (AMD EPYC).", "RPBE relaxation and search for lower states, in the DFT code (95 atoms): 541 s on 32 vCPUs (Intel Xeon).", "RPBE saddle search and search for lower states, in the DFT code (95 atoms): 696 s on 32 vCPUs (AMD EPYC)."]}